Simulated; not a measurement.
{"series": "Li in the voids of amorphous diborides", "what_changes": "the metal", "about": "These values are gathered from the members' own records, and the series may have further members that aren't given here. A pair of members is compared in the methods that have both. The methods disagree on it if two put it in opposite orders, each by more than any stated margin, and it's otherwise too close to tell if one is within that margin. Signs are counted likewise. A percentage is null where the mean size is within the margin. Agreement between methods doesn't show that they're right.", "quantities": [{"quantity": "the mean solution energy of an extra atom that was put into a void, against its element, in eV", "methods_and_checks": ["Plane-wave PAW DFT, on paths that a learned potential proposed, in cells of 100 to 120 atoms that learned potentials quenched. The other methods are single points on them, and PBEsol's and RPBE's are scaled to their own volumes. This missed its check. It rests on three loose measurements of Cu's activation energy, with a mark of 25% on average. The last probably includes the energy of solution, and our mean top over the element is 58% under it. We found no value that we could use for amorphous Ta–N, Ta–Si–N, Ti–Si–N, W–N or a carbide. In 32 scored cases in metallic glasses the same barrier was on average 53% off, and too low in all. So these single hops' barriers and rates shouldn't be taken for those of long-range diffusion. No solution energy was checked. Sites differ, so in nitrides and carbides a case's mean solution energy has a standard error of about 0.24 eV (34% of its typical size), and its mean barrier one of 0.23 eV (18%). In other hosts those are 0.16 eV (26%) and 0.18 eV (16%)."], "members": [{"member": "amorphous TiB₂", "note": "In 1 of 6 places it took a host atom's site. Its record has doubts on 4 of 6 places.", "r²SCAN": -0.17, "PBEsol": -0.19, "RPBE": -0.08}, {"member": "amorphous ZrB₂", "PBEsol": 0.2, "RPBE": 0.33}, {"member": "amorphous TaB₂", "note": "In 1 of 6 places it took a host atom's site. Its record has doubts on 2 of 6 places.", "r²SCAN": -0.32, "PBEsol": -0.46, "RPBE": -0.24}]}, {"quantity": "the mean barrier of the lowest single hop that was found from where it came to rest, in eV", "methods_and_checks": ["Plane-wave PAW DFT, on paths that a learned potential proposed, in cells of 100 to 120 atoms that learned potentials quenched. The other methods are single points on them, and PBEsol's and RPBE's are scaled to their own volumes. This missed its check. It rests on three loose measurements of Cu's activation energy, with a mark of 25% on average. The last probably includes the energy of solution, and our mean top over the element is 58% under it. We found no value that we could use for amorphous Ta–N, Ta–Si–N, Ti–Si–N, W–N or a carbide. In 32 scored cases in metallic glasses the same barrier was on average 53% off, and too low in all. So these single hops' barriers and rates shouldn't be taken for those of long-range diffusion. No solution energy was checked. Sites differ, so in nitrides and carbides a case's mean solution energy has a standard error of about 0.24 eV (34% of its typical size), and its mean barrier one of 0.23 eV (18%). In other hosts those are 0.16 eV (26%) and 0.18 eV (16%)."], "members": [{"member": "amorphous TiB₂", "note": "In 1 of 6 places it took a host atom's site. Its record has doubts on 4 of 6 places.", "r²SCAN": 1.52, "PBEsol": 1.48, "RPBE": 1.41}, {"member": "amorphous ZrB₂", "r²SCAN": 1.78, "PBEsol": 1.88, "RPBE": 1.73}, {"member": "amorphous TaB₂", "note": "In 1 of 6 places it took a host atom's site. Its record has doubts on 2 of 6 places.", "r²SCAN": 2.25, "PBEsol": 2.34, "RPBE": 2.12}], "agreement": {"margin": 0.05, "all methods": {"on_each_member's_sign": {"agree": 3, "disagree": 0}, "on_each_pair's_order": {"agree": 3, "disagree": 0}}, "PBEsol against r²SCAN": {"on_each_member's_sign": {"agree": 3, "disagree": 0}, "on_each_pair's_order": {"agree": 3, "disagree": 0}, "mean_difference": 0.05, "mean_absolute_difference_as_percent_of_the_mean_size": 4.1, "mean_absolute_difference_in_changes_between_members_as_percent_of_their_mean_size": 19.2}, "RPBE against r²SCAN": {"on_each_member's_sign": {"agree": 3, "disagree": 0}, "on_each_pair's_order": {"agree": 3, "disagree": 0}, "mean_difference": -0.0967, "mean_absolute_difference_as_percent_of_the_mean_size": 5.2, "mean_absolute_difference_in_changes_between_members_as_percent_of_their_mean_size": 11.0}}}, {"quantity": "the mean energy at that hop's top, against the guest's element, in eV", "methods_and_checks": ["Plane-wave PAW DFT, on paths that a learned potential proposed, in cells of 100 to 120 atoms that learned potentials quenched. The other methods are single points on them, and PBEsol's and RPBE's are scaled to their own volumes. This missed its check. It rests on three loose measurements of Cu's activation energy, with a mark of 25% on average. The last probably includes the energy of solution, and our mean top over the element is 58% under it. We found no value that we could use for amorphous Ta–N, Ta–Si–N, Ti–Si–N, W–N or a carbide. In 32 scored cases in metallic glasses the same barrier was on average 53% off, and too low in all. So these single hops' barriers and rates shouldn't be taken for those of long-range diffusion. No solution energy was checked. Sites differ, so in nitrides and carbides a case's mean solution energy has a standard error of about 0.24 eV (34% of its typical size), and its mean barrier one of 0.23 eV (18%). In other hosts those are 0.16 eV (26%) and 0.18 eV (16%)."], "members": [{"member": "amorphous TiB₂", "note": "In 1 of 6 places it took a host atom's site. Its record has doubts on 4 of 6 places.", "r²SCAN": 1.36, "PBEsol": 1.28, "RPBE": 1.33}, {"member": "amorphous ZrB₂", "r²SCAN": 2.09, "PBEsol": 2.07, "RPBE": 2.05}, {"member": "amorphous TaB₂", "note": "In 1 of 6 places it took a host atom's site. Its record has doubts on 2 of 6 places.", "r²SCAN": 1.92, "PBEsol": 1.89, "RPBE": 1.88}], "agreement": {"margin": 0.05, "all methods": {"on_each_member's_sign": {"agree": 3, "disagree": 0}, "on_each_pair's_order": {"agree": 3, "disagree": 0}}, "PBEsol against r²SCAN": {"on_each_member's_sign": {"agree": 3, "disagree": 0}, "on_each_pair's_order": {"agree": 3, "disagree": 0}, "mean_difference": -0.0433, "mean_absolute_difference_as_percent_of_the_mean_size": 2.4, "mean_absolute_difference_in_changes_between_members_as_percent_of_their_mean_size": 8.2}, "RPBE against r²SCAN": {"on_each_member's_sign": {"agree": 3, "disagree": 0}, "on_each_pair's_order": {"agree": 3, "disagree": 0}, "mean_difference": -0.0367, "mean_absolute_difference_as_percent_of_the_mean_size": 2.0, "mean_absolute_difference_in_changes_between_members_as_percent_of_their_mean_size": 1.4}}}]}